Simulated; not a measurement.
{"formula": "Ni2InSnO6", "space_group": "R3", "property": "magnetocrystalline anisotropy and orbital moments", "method": {"name": "r²SCAN with spin–orbit coupling, by second variation with a local stand-in for r²SCAN's exchange–correlation kernel in the spins' response", "program": "dft", "known_error": "On 20 ferromagnetic metals in our tests, given their measured structures and orders, it had the measured easy direction for 15 and the anisotropy constant within a factor of two for 10, but another order can reverse its sign."}, "notes": ["These values belong to the calculated collinear order, which may well not be the real one, and another order would have others.", "The finest k-mesh has 2,744 points, with 71 empty bands and a smearing of 0.1 eV.", "An element's sites are numbered as they come in the structure.", "The remaining notes are on the crystal's structure and ground state.", "r²SCAN+U can choose the wrong magnetic order, or give one to a crystal that really has none."], "caution": "The crystal's structure or ground state is in some doubt; see the notes after the results.", "structure": {"cell": {"a": 5.208, "c": 13.928}, "sites": [["Ni", "3a", 0, 0, 0], ["Ni", "3a", 0, 0, 0.4967], ["In", "3a", 0, 0, 0.2083], ["Sn", "3a", 0, 0, 0.7015], ["O", "9b", 0.0148, 0.3119, 0.0931], ["O", "9b", 0.0238, 0.6353, 0.263]], "relaxed_in": "r²SCAN+U (U = 2.4 eV on Ni)", "starting_structure": "a calculated one from the Alexandria database"}, "values": {"anisotropy_constant_MJ_per_m3": null}, "ground_state": {"method": "r²SCAN+U", "program": "dft", "energy_above_hull_meV_per_atom": 54, "magnetic_order": "ferromagnetic", "kind_of_order_is_decided_in_this_method": false}, "notes_on_the_results": {"notes": ["None of the figures below is given as a value, since it is an oxide or a halide that comes out as a metal, which is often false and then spoils the anisotropy.", "Spin–orbit coupling is added to the collinear state by second variation. In r²SCAN the spin moments within atomic spheres are Ni1 1.28, Ni2 1.37, O1 0.04, O2 0.04 μB. This calculation leaves out the U, so its moments and gap differ from the ground state's. The net spin moment gives μ₀M = 0.32 T.", "The spins come out lying in the plane at right angles to c. Along c they cost 0.46 meV per magnetic atom more, so K = −1.35 MJ/m³, to within about 0.06 from the k-points and their smearing.", "Orbital moments within atomic spheres, in second variation, with the spins along c and then along a, and positive where parallel to the atom's spin: Ni1 0.051 and 0.055; Ni2 0.060 and 0.061 μB.", "The remaining notes are on the crystal's structure and ground state.", "The magnetic order is undecided, since the lowest states are too close to rank with confidence.", "The gap depends on the order: in r²SCAN+U and on the same k-points, another state, with opposed spins and no net moment, has a gap of 0.50 eV.", "The Ni ions lie on a symmetry axis and, by a rough count from the net moment, may have their d level partly filled, and no run started from a Jahn–Teller distortion that alternates from ion to ion. So r²SCAN+U could have missed a gap that needs such a distortion, or an order of the orbitals or charges.", "The crystal comes out as a metal with its U, which suits insulators: a U favours moments, and an order of charges or orbitals that would open a gap can be missed."]}, "run_times": {"this_property": ["r²SCAN single point with force-theorem magnetic anisotropy, 2 runs (10 atoms, 7×7×7 k-mesh, spin-polarised): 42 s and 2.1 min (14×14×14 k-mesh for the non-self-consistent bands) on 16 vCPUs (AMD EPYC).", "pymatgen, Ewald sums of magnetic dipoles: 1 s on 4 vCPUs (Intel Xeon).", "Together these used 45 vCPU-minutes."]}}